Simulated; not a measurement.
{"formula": "LiZr2(PO4)3", "space_group": "R-3c", "property": "infrared spectrum", "method": {"name": "r²SCAN, from the harmonic vibrations at Γ and the Born charges", "program": "dft", "known_error": "In our tests of r²SCAN on 200 measured infrared and Raman lines of 41 crystals, half of the frequencies were within 1.6% and nine in ten within 7%, soft ones worst, but no intensity was compared with a measurement."}, "notes": ["By symmetry, the optical modes are 8A1g + 17Eg, seen in Raman spectra alone; 9A2u + 18Eu, seen in infrared spectra alone; and 9A1u + 9A2g, seen in neither.", "Only a few kinds of bond are examined in naming a mode's motion, so it may also stretch others.", "The lines are at their harmonic, transverse frequencies, and a negative one is imaginary. Stability away from Γ wasn't calculated. Intensities are areas, averaged over directions and for a mole of the formula as it's written. A relative one has the largest as 100, and is null where symmetry forbids the line. Brackets give the direction of the field that is absorbed. Only the main shares of the kinetic energy are given.", "The remaining notes are on the crystal's structure and ground state.", "A real form can lie above another if it is made at high pressure or temperature. DFT can also misrank two forms, as r²SCAN puts rutile above anatase, and hcp Co above bcc.", "The gap in r²SCAN is typically 20 to 30% too narrow, by our tests."], "caution": "Some of these results are doubtful; see the notes after them.", "structure": {"cell": {"a": 8.852, "c": 21.896}, "sites": [["Li", "6b", 0, 0, 0], ["Zr", "12c", 0, 0, 0.1424], ["P", "18e", 0.2941, 0, 0.25], ["O", "36f", 0.0018, 0.1949, 0.307], ["O", "36f", 0.0205, 0.1906, 0.92]], "relaxed_in": "r²SCAN", "starting_structure": "a calculated one from the Materials Project"}, "values": {"infrared_active_lines": 27, "strongest_line_cm-1": null, "as_calculated_for_the_unstable_structure": {"strongest_line_cm-1": 998, "its_intensity_km_per_mol": 6482, "total_intensity_km_per_mol": 20772, "highest_polar_longitudinal_frequency_cm-1": 1244, "lines": [{"frequency_cm-1": -110, "symmetry": "Eu (⊥ c)", "relative_intensity": 0, "raman_active": false, "kinetic_energy": "Li 83%"}, {"frequency_cm-1": -93, "symmetry": "Eu (⊥ c)", "relative_intensity": 4, "raman_active": false, "kinetic_energy": "Li 87%"}, {"frequency_cm-1": 86, "symmetry": "Eg", "relative_intensity": null, "raman_active": true, "kinetic_energy": "O 76%, Zr 21%", "motion": "turns PO₄ groups"}, {"frequency_cm-1": 92, "symmetry": "Eu (⊥ c)", "relative_intensity": 0, "raman_active": false, "kinetic_energy": "O 83%"}, {"frequency_cm-1": 97, "symmetry": "Eg", "relative_intensity": null, "raman_active": true, "kinetic_energy": "O 54%, P 23%, Zr 23%", "motion": "shifts PO₄ groups"}, {"frequency_cm-1": 101, "symmetry": "A2u (∥ c)", "relative_intensity": 9, "raman_active": false, "kinetic_energy": "O 46%, Li 28%, P 16%", "motion": "shifts PO₄ groups"}, {"frequency_cm-1": 103, "symmetry": "A2g", "relative_intensity": null, "raman_active": false, "kinetic_energy": "O 100%", "motion": "turns PO₄ groups"}, {"frequency_cm-1": 129, "symmetry": "A1u", "relative_intensity": null, "raman_active": false, "kinetic_energy": "O 77%, Zr 19%", "motion": "turns PO₄ groups"}, {"frequency_cm-1": 130, "symmetry": "A2u (∥ c)", "relative_intensity": 0, "raman_active": false, "kinetic_energy": "O 98%", "motion": "turns PO₄ groups"}, {"frequency_cm-1": 136, "symmetry": "A1g", "relative_intensity": null, "raman_active": true, "kinetic_energy": "Zr 55%, O 32%"}, {"frequency_cm-1": 140, "symmetry": "A2g", "relative_intensity": null, "raman_active": false, "kinetic_energy": "O 47%, Zr 28%, P 25%", "motion": "shifts PO₄ groups"}, {"frequency_cm-1": 151, "symmetry": "Eg", "relative_intensity": null, "raman_active": true, "kinetic_energy": "O 44%, Zr 43%"}, {"frequency_cm-1": 155, "symmetry": "Eu (⊥ c)", "relative_intensity": 2, "raman_active": false, "kinetic_energy": "Zr 45%, O 31%"}, {"frequency_cm-1": 165, "symmetry": "A1u", "relative_intensity": null, "raman_active": false, "kinetic_energy": "Li 69%, Zr 23%"}, {"frequency_cm-1": 176, "symmetry": "Eg", "relative_intensity": null, "raman_active": true, "kinetic_energy": "O 71%, P 18%"}, {"frequency_cm-1": 190, "symmetry": "Eu (⊥ c)", "relative_intensity": 0, "raman_active": false, "kinetic_energy": "O 93%", "motion": "turns PO₄ groups"}, {"frequency_cm-1": 203, "symmetry": "A2g", "relative_intensity": null, "raman_active": false, "kinetic_energy": "O 83%, P 17%"}, {"frequency_cm-1": 208, "symmetry": "Eg", "relative_intensity": null, "raman_active": true, "kinetic_energy": "O 96%", "motion": "turns PO₄ groups"}, {"frequency_cm-1": 213, "symmetry": "A2u (∥ c)", "relative_intensity": 4, "raman_active": false, "kinetic_energy": "O 73%"}, {"frequency_cm-1": 218, "symmetry": "A1g", "relative_intensity": null, "raman_active": true, "kinetic_energy": "O 91%", "motion": "turns PO₄ groups"}, {"frequency_cm-1": 227, "symmetry": "A2g", "relative_intensity": null, "raman_active": false, "kinetic_energy": "Zr 65%, O 32%"}, {"frequency_cm-1": 234, "symmetry": "Eu (⊥ c)", "relative_intensity": 2, "raman_active": false, "kinetic_energy": "O 49%, Zr 43%"}, {"frequency_cm-1": 236, "symmetry": "A2u (∥ c)", "relative_intensity": 4, "raman_active": false, "kinetic_energy": "Li 45%, O 45%"}, {"frequency_cm-1": 252, "symmetry": "Eu (⊥ c)", "relative_intensity": 0, "raman_active": false, "kinetic_energy": "O 82%", "motion": "turns PO₄ groups"}, {"frequency_cm-1": 256, "symmetry": "A1u", "relative_intensity": null, "raman_active": false, "kinetic_energy": "O 79%"}, {"frequency_cm-1": 262, "symmetry": "Eg", "relative_intensity": null, "raman_active": true, "kinetic_energy": "O 78%, Zr 17%"}, {"frequency_cm-1": 286, "symmetry": "A1g", "relative_intensity": null, "raman_active": true, "kinetic_energy": "O 64%, Zr 31%"}, {"frequency_cm-1": 298, "symmetry": "Eg", "relative_intensity": null, "raman_active": true, "kinetic_energy": "O 47%, Zr 44%"}, {"frequency_cm-1": 299, "symmetry": "Eu (⊥ c)", "relative_intensity": 3, "raman_active": false, "kinetic_energy": "O 74%", "motion": "shifts PO₄ groups"}, {"frequency_cm-1": 304, "symmetry": "Eu (⊥ c)", "relative_intensity": 47, "raman_active": false, "kinetic_energy": "O 62%, Zr 30%"}, {"frequency_cm-1": 327, "symmetry": "Eg", "relative_intensity": null, "raman_active": true, "kinetic_energy": "O 70%, Zr 22%", "motion": "stretches Zr–O"}, {"frequency_cm-1": 331, "symmetry": "A2u (∥ c)", "relative_intensity": 12, "raman_active": false, "kinetic_energy": "O 52%, Zr 31%"}, {"frequency_cm-1": 342, "symmetry": "A1u", "relative_intensity": null, "raman_active": false, "kinetic_energy": "Zr 37%, O 36%, Li 22%"}, {"frequency_cm-1": 358, "symmetry": "A2g", "relative_intensity": null, "raman_active": false, "kinetic_energy": "O 81%, P 19%", "motion": "shifts PO₄ groups"}, {"frequency_cm-1": 378, "symmetry": "Eu (⊥ c)", "relative_intensity": 5, "raman_active": false, "kinetic_energy": "O 98%", "motion": "bends PO₄ groups"}, {"frequency_cm-1": 416, "symmetry": "Eg", "relative_intensity": null, "raman_active": true, "kinetic_energy": "O 93%", "motion": "bends PO₄ groups"}, {"frequency_cm-1": 420, "symmetry": "A1g", "relative_intensity": null, "raman_active": true, "kinetic_energy": "O 95%", "motion": "bends PO₄ groups"}, {"frequency_cm-1": 424, "symmetry": "Eu (⊥ c)", "relative_intensity": 1, "raman_active": false, "kinetic_energy": "O 94%", "motion": "bends PO₄ groups"}, {"frequency_cm-1": 424, "symmetry": "A1u", "relative_intensity": null, "raman_active": false, "kinetic_energy": "O 93%", "motion": "bends PO₄ groups"}, {"frequency_cm-1": 431, "symmetry": "A1g", "relative_intensity": null, "raman_active": true, "kinetic_energy": "O 97%", "motion": "bends PO₄ groups"}, {"frequency_cm-1": 434, "symmetry": "Eg", "relative_intensity": null, "raman_active": true, "kinetic_energy": "O 99%", "motion": "bends PO₄ groups"}, {"frequency_cm-1": 459, "symmetry": "A1u", "relative_intensity": null, "raman_active": false, "kinetic_energy": "O 83%", "motion": "bends PO₄ groups"}, {"frequency_cm-1": 547, "symmetry": "Eu (⊥ c)", "relative_intensity": 0, "raman_active": false, "kinetic_energy": "O 60%, P 38%", "motion": "bends PO₄ groups"}, {"frequency_cm-1": 552, "symmetry": "Eg", "relative_intensity": null, "raman_active": true, "kinetic_energy": "O 61%, P 39%", "motion": "bends PO₄ groups"}, {"frequency_cm-1": 555, "symmetry": "A2u (∥ c)", "relative_intensity": 0, "raman_active": false, "kinetic_energy": "O 57%, P 36%", "motion": "bends PO₄ groups"}, {"frequency_cm-1": 559, "symmetry": "A2g", "relative_intensity": null, "raman_active": false, "kinetic_energy": "O 61%, P 39%", "motion": "bends PO₄ groups"}, {"frequency_cm-1": 571, "symmetry": "Eu (⊥ c)", "relative_intensity": 0, "raman_active": false, "kinetic_energy": "O 60%, P 35%", "motion": "bends PO₄ groups"}, {"frequency_cm-1": 571, "symmetry": "A1u", "relative_intensity": null, "raman_active": false, "kinetic_energy": "O 61%, P 39%", "motion": "bends PO₄ groups"}, {"frequency_cm-1": 577, "symmetry": "Eg", "relative_intensity": null, "raman_active": true, "kinetic_energy": "O 66%, P 28%", "motion": "bends PO₄ groups"}, {"frequency_cm-1": 586, "symmetry": "A1g", "relative_intensity": null, "raman_active": true, "kinetic_energy": "O 62%, P 30%", "motion": "bends PO₄ groups"}, {"frequency_cm-1": 633, "symmetry": "A2u (∥ c)", "relative_intensity": 8, "raman_active": false, "kinetic_energy": "O 59%, P 40%", "motion": "bends PO₄ groups"}, {"frequency_cm-1": 640, "symmetry": "Eg", "relative_intensity": null, "raman_active": true, "kinetic_energy": "O 66%, P 31%", "motion": "bends PO₄ groups"}, {"frequency_cm-1": 656, "symmetry": "Eu (⊥ c)", "relative_intensity": 0, "raman_active": false, "kinetic_energy": "O 68%, P 27%", "motion": "bends PO₄ groups"}, {"frequency_cm-1": 671, "symmetry": "A2g", "relative_intensity": null, "raman_active": false, "kinetic_energy": "O 71%, P 23%", "motion": "bends PO₄ groups"}, {"frequency_cm-1": 998, "symmetry": "Eu (⊥ c)", "relative_intensity": 100, "raman_active": false, "kinetic_energy": "O 63%, P 37%", "motion": "stretches P–O antisymmetrically"}, {"frequency_cm-1": 1003, "symmetry": "Eg", "relative_intensity": null, "raman_active": true, "kinetic_energy": "O 58%, P 42%", "motion": "stretches P–O antisymmetrically"}, {"frequency_cm-1": 1008, "symmetry": "Eu (⊥ c)", "relative_intensity": 0, "raman_active": false, "kinetic_energy": "O 66%, P 34%", "motion": "stretches P–O antisymmetrically"}, {"frequency_cm-1": 1010, "symmetry": "Eg", "relative_intensity": null, "raman_active": true, "kinetic_energy": "O 68%, P 32%", "motion": "stretches P–O antisymmetrically"}, {"frequency_cm-1": 1016, "symmetry": "A2u (∥ c)", "relative_intensity": 49, "raman_active": false, "kinetic_energy": "O 62%, P 38%", "motion": "stretches P–O antisymmetrically"}, {"frequency_cm-1": 1022, "symmetry": "Eu (⊥ c)", "relative_intensity": 41, "raman_active": false, "kinetic_energy": "O 62%, P 38%", "motion": "stretches P–O antisymmetrically"}, {"frequency_cm-1": 1025, "symmetry": "Eg", "relative_intensity": null, "raman_active": true, "kinetic_energy": "O 64%, P 36%", "motion": "stretches P–O antisymmetrically"}, {"frequency_cm-1": 1036, "symmetry": "A1g", "relative_intensity": null, "raman_active": true, "kinetic_energy": "O 62%, P 38%", "motion": "stretches P–O antisymmetrically"}, {"frequency_cm-1": 1044, "symmetry": "A1u", "relative_intensity": null, "raman_active": false, "kinetic_energy": "O 97%", "motion": "stretches P–O symmetrically"}, {"frequency_cm-1": 1049, "symmetry": "A2g", "relative_intensity": null, "raman_active": false, "kinetic_energy": "O 59%, P 41%", "motion": "stretches P–O antisymmetrically"}, {"frequency_cm-1": 1054, "symmetry": "Eg", "relative_intensity": null, "raman_active": true, "kinetic_energy": "O 91%", "motion": "stretches P–O"}, {"frequency_cm-1": 1057, "symmetry": "Eu (⊥ c)", "relative_intensity": 12, "raman_active": false, "kinetic_energy": "O 90%", "motion": "stretches P–O"}, {"frequency_cm-1": 1073, "symmetry": "A1g", "relative_intensity": null, "raman_active": true, "kinetic_energy": "O 98%", "motion": "stretches P–O symmetrically"}, {"frequency_cm-1": 1189, "symmetry": "A2u (∥ c)", "relative_intensity": 13, "raman_active": false, "kinetic_energy": "O 68%, P 32%", "motion": "stretches P–O antisymmetrically"}, {"frequency_cm-1": 1202, "symmetry": "A2g", "relative_intensity": null, "raman_active": false, "kinetic_energy": "O 66%, P 34%", "motion": "stretches P–O antisymmetrically"}, {"frequency_cm-1": 1208, "symmetry": "A1u", "relative_intensity": null, "raman_active": false, "kinetic_energy": "O 67%, P 33%", "motion": "stretches P–O antisymmetrically"}]}}, "ground_state": {"method": "r²SCAN", "program": "dft", "energy_above_hull_meV_per_atom": 18, "magnetic_order": "none"}, "notes_on_the_results": {"notes": ["No line or strength counts as a value, since the structure is unstable.", "The Born charges, as means over directions and each element's atoms, are 1.24 for Li, 5.47 for Zr, 4.22 for P and −2.07 for O. A line's dipole needn't follow from the mean Born charges, since their principal values run from −3.90 to −1.02 for O.", "An imaginary frequency means that in r²SCAN the crystal would distort along that vibration. Moving the atoms along the vibration at 110i cm⁻¹ would lower the space group to Cc or C2, or further, depending on how its components are combined.", "The remaining notes are on the crystal's structure and ground state.", "The crystal lies 18 meV per atom above another structure of this formula, a measured one (COD 1520927) in space group P2_1/c."]}, "run_times": {"this_property": ["r²SCAN DFPT Γ-point phonons, permittivity and Born charges with their ground state (36 atoms, 3×3×3 k-mesh, further k-points of its own for the field's response): 40 s on 16 vCPUs (AMD EPYC)."]}}